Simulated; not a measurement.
{"series": "Core levels after adsorption of the compounds MCl3 on hydroxylated monoclinic ZrO₂(-111), with 4.5 bridging OH per nm²", "what_changes": "the central atom M", "about": "These values are gathered from the members' own records, and the series may have further members that aren't given here. A pair of members is compared in the methods that have both. The methods disagree on it if two put it in opposite orders, each by more than any stated margin, and it's otherwise too close to tell if one is within that margin. Signs are counted likewise. A percentage is null where the mean size is within the margin. Agreement between methods doesn't show that they're right.", "quantities": [{"quantity": "shift of the named atom's line from the free molecule's, in eV", "methods_and_checks": ["Plane-wave PAW DFT in VASP 6.6.1, as the difference of total energies with and without a core hole, corrected on a surface for the hole's periodic images. Each functional takes the same structure, which r²SCAN+rVV10 in our DFT code relaxed, mostly from a learned potential's proposal. Each element's binding energies are tied to one measured line, so the functionals' agreement on their size shows little, and it's their changes between members that test them. The runs have a frozen core, and on our test molecules r²SCAN's 2p shifts of Al, Si, P and S were on average 6 to 7% larger than all-electron PySCF's, by up to 0.6 eV, and some metals' were off by as large a share or more. A small shift whose initial- and final-state parts nearly cancel can be off by a larger one. A member with unlike atoms of an element gives the sort that its note names. Unless the quantity names an element, that atom can be of another element from one member to the next, as the one that binds comes first. Outside metals each face has its own zero, its vacuum level, so a change of binding energy between faces includes that of their potentials, and spectra wouldn't show it as it stands. Members can differ in their site and coverage, and their own records have the known errors."], "members": [{"member": "BCl3", "note": "1s of B in BCl3, bonded to 3 Cl, and to O of the surface; counted from free BCl3's B bonded to 3 Cl; its sort is unchecked against measurements", "r²SCAN": -2.0, "HSE06": -2.02, "PBEsol": -2.0}, {"member": "AlCl3", "note": "2p3/2 of Al in AlCl3, bonded to 3 Cl, and to 2 O of the surface; counted from free AlCl3's Al bonded to 3 Cl; its sort is unchecked against measurements", "r²SCAN": -3.35, "HSE06": -3.37, "PBEsol": -3.38}], "agreement": {"margin": 0.1, "all methods": {"on_each_member's_sign": {"agree": 2, "disagree": 0}, "on_each_pair's_order": {"agree": 1, "disagree": 0}}, "HSE06 against r²SCAN": {"on_each_member's_sign": {"agree": 2, "disagree": 0}, "on_each_pair's_order": {"agree": 1, "disagree": 0}, "mean_difference": -0.02, "mean_absolute_difference_as_percent_of_the_mean_size": 0.7, "mean_absolute_difference_in_changes_between_members_as_percent_of_their_mean_size": 0.0}, "PBEsol against r²SCAN": {"on_each_member's_sign": {"agree": 2, "disagree": 0}, "on_each_pair's_order": {"agree": 1, "disagree": 0}, "mean_difference": -0.015, "mean_absolute_difference_as_percent_of_the_mean_size": 0.6, "mean_absolute_difference_in_changes_between_members_as_percent_of_their_mean_size": 2.2}}}, {"quantity": "Cl 2p3/2 binding energy from the clean face's vacuum level, in eV", "methods_and_checks": ["Plane-wave PAW DFT in VASP 6.6.1, as the difference of total energies with and without a core hole, corrected on a surface for the hole's periodic images. Each functional takes the same structure, which r²SCAN+rVV10 in our DFT code relaxed, mostly from a learned potential's proposal. Each element's binding energies are tied to one measured line, so the functionals' agreement on their size shows little, and it's their changes between members that test them. The runs have a frozen core, and on our test molecules r²SCAN's 2p shifts of Al, Si, P and S were on average 6 to 7% larger than all-electron PySCF's, by up to 0.6 eV, and some metals' were off by as large a share or more. A small shift whose initial- and final-state parts nearly cancel can be off by a larger one. A member with unlike atoms of an element gives the sort that its note names. Unless the quantity names an element, that atom can be of another element from one member to the next, as the one that binds comes first. Outside metals each face has its own zero, its vacuum level, so a change of binding energy between faces includes that of their potentials, and spectra wouldn't show it as it stands. Members can differ in their site and coverage, and their own records have the known errors."], "members": [{"member": "BCl3", "note": "2p3/2 of Cl in BCl3, bonded to B, and to Zr of the surface; its sort is unchecked against measurements", "r²SCAN": 204.47, "HSE06": 204.51, "PBEsol": 204.47}, {"member": "AlCl3", "note": "2p3/2 of Cl in AlCl3, bonded to Al, and to Zr of the surface; the mean of 1 at 203.52 and 1 at 203.87 in r²SCAN; its sort is unchecked against measurements", "r²SCAN": 203.69, "HSE06": 203.7, "PBEsol": 203.71}], "agreement": {"margin": 0.1, "all methods": {"on_each_member's_sign": {"agree": 2, "disagree": 0}, "on_each_pair's_order": {"agree": 1, "disagree": 0}}, "HSE06 against r²SCAN": {"on_each_member's_sign": {"agree": 2, "disagree": 0}, "on_each_pair's_order": {"agree": 1, "disagree": 0}, "mean_difference": 0.025, "mean_absolute_difference_as_percent_of_the_mean_size": 0.0, "mean_absolute_difference_in_changes_between_members_as_percent_of_their_mean_size": 3.8}, "PBEsol against r²SCAN": {"on_each_member's_sign": {"agree": 2, "disagree": 0}, "on_each_pair's_order": {"agree": 1, "disagree": 0}, "mean_difference": 0.01, "mean_absolute_difference_as_percent_of_the_mean_size": 0.0, "mean_absolute_difference_in_changes_between_members_as_percent_of_their_mean_size": 2.6}}}, {"quantity": "shift from the substrate's own line, of a surface atom that the species has changed, in eV", "methods_and_checks": ["Plane-wave PAW DFT in VASP 6.6.1, as the difference of total energies with and without a core hole, corrected on a surface for the hole's periodic images. Each functional takes the same structure, which r²SCAN+rVV10 in our DFT code relaxed, mostly from a learned potential's proposal. Each element's binding energies are tied to one measured line, so the functionals' agreement on their size shows little, and it's their changes between members that test them. The runs have a frozen core, and on our test molecules r²SCAN's 2p shifts of Al, Si, P and S were on average 6 to 7% larger than all-electron PySCF's, by up to 0.6 eV, and some metals' were off by as large a share or more. A small shift whose initial- and final-state parts nearly cancel can be off by a larger one. A member with unlike atoms of an element gives the sort that its note names. Unless the quantity names an element, that atom can be of another element from one member to the next, as the one that binds comes first. Outside metals each face has its own zero, its vacuum level, so a change of binding energy between faces includes that of their potentials, and spectra wouldn't show it as it stands. Members can differ in their site and coverage, and their own records have the known errors."], "members": [{"member": "BCl3", "note": "3d5/2 of surface Zr bonded to 6 O, and to Cl of the species; its sort is unchecked against measurements", "r²SCAN": 0.2, "HSE06": 0.21, "PBEsol": 0.19}, {"member": "AlCl3", "note": "3d5/2 of surface Zr bonded to 6 O, and to Cl of the species; its sort is unchecked against measurements", "r²SCAN": 0.05, "HSE06": 0.05, "PBEsol": 0.05}], "agreement": {"margin": 0.1, "all methods": {"on_each_member's_sign": {"agree": 1, "disagree": 0, "too_close_to_tell": 1}, "on_each_pair's_order": {"agree": 1, "disagree": 0}}, "HSE06 against r²SCAN": {"on_each_member's_sign": {"agree": 1, "disagree": 0, "too_close_to_tell": 1}, "on_each_pair's_order": {"agree": 1, "disagree": 0}, "mean_difference": 0.005, "mean_absolute_difference_as_percent_of_the_mean_size": 4.0, "mean_absolute_difference_in_changes_between_members_as_percent_of_their_mean_size": 6.7}, "PBEsol against r²SCAN": {"on_each_member's_sign": {"agree": 1, "disagree": 0, "too_close_to_tell": 1}, "on_each_pair's_order": {"agree": 1, "disagree": 0}, "mean_difference": -0.005, "mean_absolute_difference_as_percent_of_the_mean_size": 4.0, "mean_absolute_difference_in_changes_between_members_as_percent_of_their_mean_size": 6.7}}}]}